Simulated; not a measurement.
{"formula": "Cs3InBi2", "space_group": "Ibam", "property": "refractive index and optical absorption", "method": {"name": "r²SCAN+rVV10 by independent particles, moved to HSE06's gap, without excitons, local fields, phonons or spin–orbit coupling", "program": "dft", "known_error": "In our test on PbTe, whose gap spin–orbit coupling nearly closes, this method falsely made it a solar cell of 28% efficiency."}, "notes": ["If p, d or f levels of Bi form a band edge, spin–orbit coupling mixes them, which can brighten a weak or forbidden transition, though not one that parity forbids, and can shrink the spread between polarisations.", "The onsets share the error of HSE06's gap. In our tests on 56 compounds of Tl, Pb or Bi, HSE06 without spin–orbit coupling missed the measured gap by 0.5 eV on average, and was usually too wide.", "The remaining notes are on the crystal's structure and ground state.", "The ground state's two gaps alone don't show whether spin–orbit coupling has inverted the bands.", "Without spin–orbit coupling, the gap in r²SCAN+rVV10 of a compound of Pb, Bi or Po can be far wider than the real one, as it is in PbTe and Bi₂Te₃.", "With spin–orbit coupling a gap in r²SCAN+rVV10 is usually too narrow, unless the bands are inverted, so it needn't be nearer the real one than the gap without."], "caution": "Some of these results are doubtful; see the notes after them.", "values": {"refractive_index_at_long_wavelengths": 2.97, "electronic_permittivity": 8.84, "refractive_index_at_589_nm": 2.96, "refractive_index_at_589_nm_by_polarisation": {"along a": 3.25, "along b": 2.75, "along c": 2.85}, "birefringence_at_long_wavelengths": 0.219, "birefringence_at_589_nm": 0.505, "abbe_number": null, "onset_of_direct_absorption_at_1_per_μm_eV": 0.97, "onset_above_band_gap_eV": 0.24, "onset_of_direct_absorption_at_10_per_μm_eV": 1.56, "direct_absorption_at_589_nm_per_μm": 12, "efficiency_of_an_ideal_solar_cell_0.5_μm_thick_by_direct_absorption_percent": 20.4}, "structure": {"cell": {"a": 9.006, "b": 16.504, "c": 7.787}, "sites": [["Cs", "4a", 0, 0, 0.25], ["Cs", "8j", 0.2205, 0.3311, 0], ["In", "4b", 0.5, 0, 0.25], ["Bi", "8j", 0.1806, 0.5977, 0]], "relaxed_in": "r²SCAN+rVV10", "starting_structure": "a calculated one from the Alexandria database"}, "ground_state": {"method": "r²SCAN+rVV10", "program": "dft", "energy_above_hull_meV_per_atom": 16, "magnetic_order": "none"}, "notes_on_the_results": {"notes": ["Spin–orbit coupling takes much of HSE06's gap, so this spectrum, which lacks it, may be far from the real one.", "Every transition is moved up by 0.26 eV, which makes the least direct gap 0.75 eV, as in HSE06. The band gap in HSE06 is 0.73 eV, and without phonons nothing is absorbed between the two.", "The transition across r²SCAN+rVV10's least direct gap, at Γ, is forbidden or nearly so: its Kane energy 2|p|²/m is under 0.01 eV. The first transition at that point whose mean Kane energy is 1 eV or more lies 0.18 eV higher.", "Some polarisation reaches 1 per μm at 0.93 eV, and at 1.05 eV all of them do, a spread of 0.13 eV. By axis, it is first reached at 0.93 eV along a, 0.97 eV along b and 1.05 eV along c.", "Up to 8 eV, the mean ε₂, smoothed by 0.1 eV, has peaks of 5.9 at 1.8 eV and 15 at 2.9 eV.", "Light of 589 nm lies above the direct gap, so the index there is the real part of a complex one, which we haven't tested and which can change fast with the wavelength. The mean index rises by 0.1775 from 656 to 486 nm, for an Abbe number of 11.1, which doesn't count, since the crystal absorbs at or near those wavelengths.", "Sunlight (AM1.5G) offers 59.0 mA/cm² above the band gap of 0.73 eV, of which a film 500 nm thick on a mirror, with no reflection at its front, absorbs 49.6. With only the radiative loss of a perfect absorber with that gap, a film's efficiency would be 20.4%.", "Spin–orbit coupling, which is left out, narrows the least direct gap by 0.39 eV, and may move the onsets by as much. A solar cell's efficiency could be far from this one.", "Spin–orbit coupling may invert these bands, which would make this spectrum's edge false."]}, "run_times": {"this_property": ["HSE06 single point with band energies (12 atoms, 32 k-points, bands at 5 k-points): 30 s on 32 vCPUs (Intel Xeon).", "r²SCAN+rVV10 single point with independent-particle optics (12 atoms, 72 k-points, 36-point k-mesh for the optics, 164 bands, k·p interpolation between the k-points): 2.6 min on 4 vCPUs (Intel Xeon).", "r²SCAN+rVV10 single point with independent-particle optics (12 atoms, 72 k-points, 1 k-point for the optics, 18 empty bands): 92 s on 4 vCPUs (Intel Xeon).", "Together these used 32 vCPU-minutes."]}}